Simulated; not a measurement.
{"formula": "BaCaGaGeN", "space_group": "P2_1/m", "property": "band gap", "method": {"name": "HSE06, without phonons or spin–orbit coupling, but for the values that name the coupling", "program": "dft"}, "notes": ["HSE06's band edges were sought on its k-mesh, at points where the ground state's bands lie at or near their edges, and where its own levels pointed to a narrower gap. So a place that symmetry doesn't fix is usually taken from those bands, and is only rough.", "The change that spin–orbit coupling makes to the gap is from HSE06 made self-consistent with it.", "Coordinates of k are in the reciprocal axes of the conventional cell."], "caution": "The crystal's structure or ground state is in some doubt; see the notes after the results.", "values": {"band_gap_eV": 0.29, "gap_type": "indirect", "valence_top_at": "Γ", "conduction_bottom_at": "near k = (0.46, 0.46, −0.45)", "least_direct_gap_eV": 0.81, "least_direct_gap_at": "near k = (0.08, 0, −0.02)", "band_gap_with_spin_orbit_eV": 0.29, "least_direct_gap_with_spin_orbit_eV": 0.82}, "structure": {"cell": {"a": 6.963, "b": 4.037, "c": 8.703, "beta": 108.2}, "sites": [["Ba", "2e", 0.2128, 0.25, 0.4625], ["Ca", "2e", 0.1743, 0.25, 0.8783], ["Ga", "2e", 0.5385, 0.25, 0.2136], ["Ge", "2e", 0.6725, 0.25, 0.8224], ["N", "2e", 0.8237, 0.25, 0.3041]], "relaxed_in": "r²SCAN", "starting_structure": "a calculated one from the Open Quantum Materials Database"}, "ground_state": {"method": "r²SCAN", "program": "dft", "energy_above_hull_meV_per_atom": 61, "band_gap_eV": 0.0, "magnetic_order": "none"}, "notes_on_the_results": {"notes": ["The remaining notes are on the crystal's structure and ground state.", "The ground state's bands, in r²SCAN, touch or overlap only slightly, and that functional can close a real gap."], "on_the_method": {"known_error": "In our tests on 27 semiconductors to which it gave under 1 eV, HSE06 missed the measured gap by 0.2 eV on average."}}, "run_times": {"this_property": ["HSE06 single point with band energies, 11 runs (10 atoms): from 26 s (30 k-points, bands at 9 k-points) to 36 s (72 k-points, bands at 10 k-points) on 16 vCPUs (AMD EPYC), summing to 5.6 min.", "r²SCAN+SOC single point with band energies (10 atoms, 48 k-points, with a search for the band edges over many further k-points): 16 s on 16 vCPUs (AMD EPYC).", "HSE06+SOC single point with band energies, 3 runs (10 atoms, 45 k-points): from 2.7 min (bands at 3 k-points) to 4.2 min (bands at 13 k-points) on 16 vCPUs (AMD EPYC), summing to 11 min.", "Together these used 4.5 vCPU-hours."]}}